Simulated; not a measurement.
{"formula": "Mg2CoBr6", "space_group": "P-31m", "property": "orbital make-up of the electronic states", "method": {"name": "r²SCAN+U+rVV10 (U = 2.3 eV on Co), with Löwdin's projections of the states", "program": "our DFT code", "known_error": "In our tests on eleven compounds of Cr to Ni, VASP's U, which acts on other orbitals than our DFT code's, gave the d states 1 to 9 points more of the valence edge, in one made the lowest empty state another band's, and moved the d states' centre up by up to 0.4 eV and the anion's p down by up to 0.6 in the five where those were compared, while another choice of orbitals often changes a share by 10 to 60% of itself."}, "notes": ["Our DFT code projects the states on free atoms' orbitals, made orthogonal by Löwdin's method, and our own script averages over energy, so counts and shares are approximate.", "A shell's centre is the mean energy of the middle 80% of its filled states, over all its element's atoms, and its marks are the means around their 10% and 90% points. Its count includes its share of the bonds, so a formally empty shell has one too.", "Energies are from the valence-band top, and states are counted down to −12 eV, or −17 for Br 4p. A shell may have gaps between its marks, so its centre is a mean and needn't be a level. Weight in a distant band can pull a mark far out, and the centre too.", "The U lowers the filled states of the shell that it acts on and raises the empty ones, so these figures depend on its size.", "The shares of the highest filled and the lowest empty state are means over any states that are degenerate with them. Those within 0.3 eV can differ, since a flatter band nearby can outweigh that state.", "The rest of the states lies in shells that aren't named, such as most elements' outer s, or in no orbital, as between the atoms. Most metals' empty p shells aren't projected on, so their neighbours' counts and shares take in part of that weight.", "These states are calculated without spin–orbit coupling, which would split Br 4p.", "The remaining notes are on the crystal's structure and ground state.", "In our tests on five chlorides and bromides, the gap in r²SCAN with a U was up to 1.5 eV too narrow.", "r²SCAN+U+rVV10 can choose the wrong magnetic order, or give one to a crystal that really has none."], "caution": "The crystal's structure or ground state is in some doubt; see the notes after the results.", "values": {"filled_shells": {"Co 3d": {"electrons_per_atom": 7.3, "centre_eV": -3.14, "lower_mark_eV": -4.6, "upper_mark_eV": -0.7}, "Br 4p": {"electrons_per_atom": 5.6, "centre_eV": -1.65, "lower_mark_eV": -3.4, "upper_mark_eV": -0.4}}, "shares_within_0.3_eV_of_the_valence_band_top_percent": {"Br 4p": 90, "Co 3d": 9, "the rest": 1}, "shares_within_0.3_eV_of_the_conduction_band_bottom_percent": {"Co 3d": 95, "Br 4p": 3, "the rest": 2}, "shares_of_the_highest_filled_state_percent": {"Br 4p": 90, "Co 3d": 9, "the rest": 1}, "shares_of_the_lowest_empty_state_percent": {"Co 3d": 95, "Br 4p": 1, "the rest": 4}}, "structure": {"cell": {"a": 6.58, "c": 6.22}, "sites": [["Mg", "2c", "1/3", "2/3", 0], ["Co", "1a", 0, 0, 0], ["Br", "6k", 0.3276, 0, 0.238]], "relaxed_in": "r²SCAN+U+rVV10 (U = 2.3 eV on Co)", "starting_structure": "a calculated one from the Alexandria database"}, "ground_state": {"method": "r²SCAN+U+rVV10", "program": "our DFT code", "energy_above_hull_meV_per_atom": 3, "magnetic_order": "antiferromagnetic"}, "notes_on_the_results": {"notes": ["The remaining notes are on the crystal's structure and ground state.", "The electrons with a U may settle in several states, and this is the lowest that a search found in this cell."]}, "run_times": {"this_property": ["Our DFT code, r²SCAN+U+rVV10 single point with density of states (18 atoms, 75 k-points, 500-point k-mesh for the density of states, spin-polarised): 46 s on 16 vCPUs (Intel Xeon)."]}}